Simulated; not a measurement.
{"formula": "Co3B7O13Br", "space_group": "F222", "property": "surface energy and band edges", "of": {"face": "(0 0 1)", "terminations": ["half a plane of O, with Co4B2Br2 at 0.84 Å beneath it as cut", "half a plane of O, with 4 O at 1.01 Å and 4 B at 1.21 Å beneath it as cut"]}, "method": {"name": "r²SCAN+U (U = 2.3 eV on Co) on a slab", "program": "dft"}, "notes": ["The cut leaves half of one plane on each side, and a face that ends in a whole plane can have very different values.", "The slab's two sides differ, so its energy and stress are their means, and any pair of numbers is in the order of the terminations.", "In the slab, the orbitals that have a U started from the crystal's own filling. The free atoms were slightly shaken. The outer ions' other fillings weren't searched, and one may lie lower.", "The slab is bare and stoichiometric. A learned potential (PET-OMat) chose its cut and starting positions, from which r²SCAN+U relaxed it, with its middle held.", "The remaining notes are on the crystal's structure and ground state.", "In our tests on oxides, the gap in r²SCAN with a U missed measured ones by 0.5 eV on average, and was about as often too wide as too narrow.", "r²SCAN+U can choose the wrong magnetic order, or give one to a crystal that really has none.", "With a U, an order of the d orbitals can distort a crystal far more than it really does."], "caution": "The crystal's structure or ground state is in some doubt; see the notes after the results.", "values": {"mean_surface_energy_J_per_m2": null, "ionisation_energy_eV": null, "electron_affinity_eV": null}, "structure": {"cell": {"a": 12.067, "b": 12.085, "c": 12.095}, "sites": [["Co", "8e", 0.2411, 0, 0], ["Co", "8f", 0, 0.2646, 0], ["Co", "8g", 0, 0, 0.242], ["B", "8h", 0.25, 0.25, 0.0002], ["B", "8i", 0.25, 0.5004, 0.25], ["B", "8j", 0.0003, 0.25, 0.25], ["B", "16k", 0.17, 0.1693, 0.33], ["B", "16k", 0.1695, 0.1704, 0.8304], ["O", "4c", 0.25, 0.25, 0.25], ["O", "4d", 0.25, 0.25, 0.75], ["O", "16k", 0.0697, 0.1532, 0.7694], ["O", "16k", 0.0702, 0.2304, 0.3469], ["O", "16k", 0.1528, 0.0695, 0.269], ["O", "16k", 0.1525, 0.2311, 0.9304], ["O", "16k", 0.2304, 0.0702, 0.847], ["O", "16k", 0.2309, 0.1525, 0.4301], ["Br", "4a", 0, 0, 0], ["Br", "4b", 0, 0, 0.5]], "relaxed_in": "r²SCAN+U (U = 2.3 eV on Co)", "starting_structure": "a calculated one from the Materials Cloud three-dimensional crystals database, as copied in the data set Massive Atomic Diversity", "slab": {"atoms": 96, "thickness_A": 12.1, "surface_cell": {"a": 8.54, "b": 8.54, "gamma": 90.1}}}, "ground_state": {"method": "r²SCAN+U", "program": "dft", "energy_above_hull_meV_per_atom": 9, "magnetic_order": "antiferromagnetic"}, "notes_on_the_results": {"notes": ["The slab, or the cell that it's set against, may not have kept the crystal's state of spins and orbitals, since the slab has under a quarter of that cell's gap. More than 3.5 Å below the face, neighbouring atoms move 0.5 Å against each other as the slab relaxes, so it may no longer be a piece of this crystal. So its figures are unreliable, and none is given as a value.", "The cut breaks 8.2 Co–O (2.04 to 2.06 Å), 5.5 B–O (1.43 to 1.47 Å) and 2.7 Co–Br (2.93 to 3.12 Å) bonds per nm², for the two new faces together.", "The remaining notes are on the crystal's structure and ground state.", "The crystal's relaxation began in space group F-43c with 48 atoms in the primitive cell, and didn't keep that symmetry.", "The crystal lies 9 meV per atom above another structure of this formula, in space group Pca2_1."], "on_the_method": {"known_error": "None applies, since it gives no value."}}, "run_times": {"this_property": ["The learned potential PET-OMat, first guess at the structure, which DFT may not use (48 atoms): 19 s on 4 vCPUs (AMD EPYC).", "The learned potential PET-OMat, screening and relaxations of candidate slabs, 8 runs: from 7 s (at most 96 atoms) to 18 min (at most 200 atoms, 8 faces) on 16 vCPUs, summing to 51 min.", "r²SCAN+U relaxation in a fixed cell, 9 runs (spin-polarised): from 3.6 min (96 atoms, 4 k-points, cell with vacuum, 9 steps) to 27 min (240 atoms, 4 k-points, cell with vacuum, 11 steps) on 16 vCPUs, summing to 97 min.", "r²SCAN+U single point, 17 runs (spin-polarised): from 48 s (48 atoms, 36 k-points) to 47 min (144 atoms, 49 k-points, cell with vacuum) on 16 vCPUs, summing to 2.7 h.", "r²SCAN+U single point, 2 runs (144 atoms, 49 k-points, spin-polarised, cell with vacuum): 30 to 48 min each on 32 vCPUs.", "r²SCAN+U single point with band energies, 3 runs (spin-polarised): from 25 s (48 atoms, 16 k-points, bands at 1 k-point) to 25 min (240 atoms, 6 k-points, bands at 17 k-points, cell with vacuum) on 16 vCPUs, summing to 40 min.", "HSE06 single point with band energies (48 atoms, 16 k-points, bands at 2 k-points, spin-polarised): 3.4 min on 16 vCPUs (AMD EPYC).", "Together these used 136 vCPU-hours.", "These runs were for 6 cuts of its faces together."]}}